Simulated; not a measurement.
{"formula": "ZrCoCu2", "space_group": "I4/mmm", "property": "relaxed structure and formation energy", "method": {"name": "r²SCAN", "program": "dft", "known_error": "On alloys and other crystals with few anions or none in our tests, it missed measured formation enthalpies by 0.05 eV per atom and volumes by 1.5% on average. Its competing phases and elements may have used any of our builds. Put on one zero, their energies agreed within 0.13 meV per atom in nine of ten, but about one magnetic run in fifty ended in another state."}, "notes": ["A learned potential took the relaxation's first steps, and DFT finished it. No distortion of lower symmetry was looked for, except any that an order of spins or orbitals brings, so the crystal may be unstable against one.", "The hull is built from a list of measured and predicted phases of these elements, in the same method. Most of those were relaxed by a learned potential and then loosely by DFT, which in a few left the potential's cell as it was.", "In our tests the cohesive energies of 22 transition metals missed by 0.4 eV per atom on average, and a compound carries its elements' errors in proportion.", "The states at the Fermi level are averaged over about 0.1 eV.", "The formation energy is relative to ω-Zr (lower in r²SCAN than its usual form), ferromagnetic fcc Co (lower in r²SCAN than its usual form) and fcc Cu.", "Our list of phases has no other structure of this formula, so none was compared.", "r²SCAN puts the magnetic metals Cr, Fe and Co too low in energy beside many of their compounds, so one that has been made can seem unstable, most of all where that element is among its competing phases. In our tests, the formation energies of CoSb, Co₂P, Zr₂Co, HfCo₂, FeGe, FeSi and Cr₃Si lay about 0.1 to 0.2 eV per atom above measured ones, but those of Pt's alloys with Cr or Fe (CrPt₃, FePt, FePt₃ and Fe₃Pt) lay about as far below."], "values": {"formation_energy_eV_per_atom": -0.079, "energy_above_hull_meV_per_atom": 135, "cohesive_energy_eV_per_atom": 4.63, "band_gap_eV": 0.0, "states_at_fermi_level_per_eV_per_atom": 0.37, "unenhanced_sommerfeld_coefficient_mJ_per_K2_per_mol_of_atoms": 0.87, "density_g_per_cm3": 8.56, "volume_Å3_per_atom": 13.44, "magnetic_order": "none", "dimensions_of_bonding": 3, "is_polar": false, "nearest_neighbours_Å": {"Cu–Cu": 2.55, "Zr–Co": 2.55}, "neighbours": {"Zr": "4 Co at 2.55 Å and 8 Cu at 2.75 Å [cuboctahedron]", "Co": "4 Zr at 2.55 Å and 8 Cu at 2.75 Å [cuboctahedron]", "Cu": "4 Cu at 2.55 Å, 4 Zr at 2.75 Å and 4 Co at 2.75 Å [cuboctahedron]"}, "shortest_distances_of_other_pairs_Å": {"Zr–Zr": 3.6, "Co–Co": 3.6}, "lowest_mixture_of_other_formulas": [{"formula": "Zr2Co3Cu4", "space_group": "Fmmm", "share_of_atoms": 0.589, "formation_energy_eV_per_atom": -0.216, "structure_is_by_analogy": true}, {"formula": "Zr14Cu51", "space_group": "P-6", "share_of_atoms": 0.304, "formation_energy_eV_per_atom": -0.176, "structure_is_from": "the Materials Project"}, {"formula": "ZrCo", "space_group": "Pm-3m", "share_of_atoms": 0.107, "formation_energy_eV_per_atom": -0.318, "structure_is_from": "the Materials Project"}], "energy_above_that_mixture_meV_per_atom": 135}, "structure": {"cell": {"a": 3.602, "c": 8.29}, "sites": [["Zr", "2a", 0, 0, 0], ["Co", "2b", 0, 0, 0.5], ["Cu", "4d", 0, 0.5, 0.25]], "relaxed_in": "r²SCAN", "before_relaxation": {"source": "a calculated one from the Alexandria database", "space_group": "I4/mmm", "cell": {"a": 3.652, "c": 8.353}, "sites": [["Zr", "2a", 0, 0, 0], ["Co", "2b", 0, 0, 0.5], ["Cu", "4d", 0, 0.5, 0.25]]}}, "notes_on_the_results": {"notes": ["No lower state came from starting with parallel or opposed spins."]}, "run_times": {"relaxation_and_ground_state": ["The learned potential PET-OMat, first guess at the structure, which DFT may not use (4 atoms): 8 s on 4 vCPUs (AMD EPYC).", "r²SCAN single point, 8 runs: from 4 s (4 atoms, 600 k-points, light settings) to 20 s (8 atoms, 300 k-points, spin-polarised, light settings) on 4 vCPUs (AMD EPYC), summing to 67 s.", "r²SCAN relaxation (4 atoms, 800 k-points, 6 steps): 7 s on 4 vCPUs (AMD EPYC).", "r²SCAN relaxation (4 atoms, 4,000 k-points, 7 steps): 17 s on 16 vCPUs (Intel Xeon).", "r²SCAN single point with band energies (4 atoms, 864 k-points, bands at 336 k-points): 7 s on 4 vCPUs (AMD EPYC).", "Together these used 10 vCPU-minutes."]}}